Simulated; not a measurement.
{"formula": "Mg2FeWO6", "space_group": "P1", "property": "effective masses", "method": {"name": "r²SCAN+U without spin–orbit coupling or phonons, as the bare bands' conductivity masses, averaged over each edge's carriers at 300 K", "program": "The DFT code and BoltzTraP2 26.3.1"}, "notes": ["A carrier's mass is the harmonic mean over directions.", "The distance to the next band is the least at one k-point, among the states within 0.1 eV of the edge.", "Spin–orbit coupling on its heavy atoms can change the masses markedly.", "The moments are held in their order, which a real crystal may have lost at 300 K. Another order, even of nearly the same energy, can halve or double a heavy mass.", "Values are capped at 50 mₑ. A heavier mass is only rough, and the interpolation's noise can make it far too light.", "These masses can depend strongly on the U, and with the same U two codes differed by a quarter in one of our tests. Real carriers in such a crystal may hop as small polarons, which are left out.", "The remaining notes are on the crystal's structure and ground state.", "In our tests on oxides, the gap in r²SCAN with a U missed measured ones by 0.5 eV on average, and was about as often too wide as too narrow.", "r²SCAN+U can choose the wrong magnetic order, or give one to a crystal that really has none."], "caution": "Some of these results are doubtful; see the notes after them.", "values": {"electron_mass_mₑ": 3.6, "electron_masses_by_direction_mₑ": {"at 16° from [110]": 2.1, "at 16° from b": 4.1, "at 8° from the normal to the ab plane": 8.8}, "electron_density_of_states_mass_mₑ": 4.9, "effective_density_of_conduction_states_at_300_K_per_cm3": 2.7e+20, "distance_to_the_next_conduction_band_of_its_spin_eV": 0.06, "hole_mass_mₑ": 46, "hole_masses_by_direction_mₑ": {"at 4° from [110]": 19, "at 17° from [1−10]": "over 50", "at 16° from the normal to the ab plane": "over 50"}, "hole_density_of_states_mass_mₑ": 27, "effective_density_of_valence_states_at_300_K_per_cm3": 3.5e+21, "distance_to_the_next_valence_band_of_its_spin_eV": 1.12}, "structure": {"cell": {"a": 5.147, "b": 5.157, "c": 5.49, "alpha": 117.08, "beta": 91.11, "gamma": 119.55}, "sites": [["Mg", "1a", 0, 0, 0], ["Mg", "1a", 0.5005, 0.9989, 0.4988], ["Fe", "1a", 0.2173, 0.4319, 0.6424], ["W", "1a", 0.7028, 0.4068, 0.1113], ["O", "1a", 0.0721, 0.8627, 0.302], ["O", "1a", 0.3221, 0.9389, 0.8347], ["O", "1a", 0.4413, 0.5152, 0.3039], ["O", "1a", 0.6076, 0.5124, 0.8243], ["O", "1a", 0.8052, 0.2397, 0.313], ["O", "1a", 0.8954, 0.2208, 0.8297]], "relaxed_in": "r²SCAN+U (U = 2.5 eV on Fe and 3 eV on W)", "starting_structure": "a calculated one from the Alexandria database"}, "ground_state": {"method": "r²SCAN+U", "program": "dft", "energy_above_hull_meV_per_atom": 30, "magnetic_order": "antiferromagnetic"}, "notes_on_the_results": {"notes": ["Holes: 18.8 mₑ at 4° from [110], 130 at 17° from [1−10] and 250 at 16° from the normal to the ab plane, with a harmonic mean of 46.4. Their density-of-states mass, with all bands and valleys, is 26.9 mₑ. At the edge's own wavevector, the next band of its spin lies 1.26 eV lower. Among the states within 0.1 eV of the edge, that vertical distance falls to about 1.12 eV.", "The magnetic cell is twice as large as the crystal's primitive cell. That folds the bands, so the next band can be the same one, brought from another wavevector.", "The remaining notes are on the crystal's structure and ground state.", "The lowest calculated mixture of competing phases rests on the fitted energy of Fe, with which that metal's compounds are usually off by 0.1 eV for each of its atoms, and seldom by over 0.3. Alloys and other metal-rich compounds of Fe are left out in r²SCAN+U, and one of them might lower the mixture."], "on_the_method": {"known_error": "We have no test on magnets or on bands as narrow as its electrons' and holes', whose masses depend strongly on the functional and the U, and whose real carriers often hop as small polarons."}}, "run_times": {"this_property": ["r²SCAN+U single point with band energies, 6 runs (20 atoms, 196 k-points, spin-polarised): from 46 s (bands at 1 k-point) to 2.7 min (bands at 320 k-points) on 16 vCPUs (AMD EPYC), summing to 9.2 min.", "BoltzTraP2, band interpolation and Boltzmann transport (20 atoms, 12 bands, 459 irreducible k-points): 12 s on 4 vCPUs (AMD EPYC).", "Together these used 2.5 vCPU-hours."]}}